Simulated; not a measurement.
{"series": "SiF*, on the clean faces of conductors", "what_changes": "the face", "about": "These values are gathered from the members' own records, and the series may have further members that aren't given here. A pair of members is compared in the methods that have both. The methods disagree on it if two put it in opposite orders, each by more than any stated margin, and it's otherwise too close to tell if one is within that margin. Signs are counted likewise. A percentage is null where the mean size is within the margin. Agreement between methods doesn't show that they're right.", "quantities": [{"quantity": "the energy of HF(g) + SiH4(g) → SiF* + 2.5 H2(g), in eV", "methods_and_checks": ["Plane-wave PAW DFT. rev-vdW-DF2 made the structures and vibrations, from starts that learned potentials proposed, and r²SCAN+rVV10, optB88-vdW and RPBE are single points on those structures. optB88-vdW is close kin to rev-vdW-DF2, so their agreement shows little, and RPBE has no dispersion, so it binds large fragments too weakly. A star marks what is adsorbed. Each fragment is alone in its cell on a clean face, where a film that grows is crowded and rough. Energies are electronic, with no zero-point energy unless they say so. Against 9 binding energies of H, O and small molecules on Ru, Rh and Ir, derived from measurements, the mean absolute error was 0.33 eV (29% of the mean size) in rev-vdW-DF2, 0.49 (43%) in r²SCAN+rVV10, 0.33 (29%) in optB88-vdW and 0.29 (25%) in RPBE. In rev-vdW-DF2, all of them were too strong. RPBE's error is mostly that of NH₃ and two alkanes, which it binds too weakly or not at all. In rev-vdW-DF2, 7 differences between them of over 0.2 eV (0.61 on average) were 25% off, and 100% had the right sign. So rev-vdW-DF2 missed our pass mark (0.2 eV and 25%, with differences under 50% off and 85% right in sign). Trends between faces are barely tested. No measured case had a halogen, a precursor or a large ligand, or was on Mo or a compound."], "members": [{"member": "C49-TiSi₂(021)", "rev-vdW-DF2": -1.79, "r²SCAN+rVV10": -1.87, "optB88-vdW": -1.68, "RPBE": -1.37}, {"member": "C54-TiSi₂(111)", "rev-vdW-DF2": -1.2, "r²SCAN+rVV10": -1.14, "optB88-vdW": -1.09, "RPBE": -0.7}, {"member": "C54-TiSi₂(131)", "note": "In DFT 2 of its 3 starts didn't stay whole, and the lowest of those became F* + Si*, so this minimum may be a high and short-lived one, whose energy is no guide to how strongly the face binds it.", "rev-vdW-DF2": -1.95, "r²SCAN+rVV10": -2.06, "optB88-vdW": -1.9, "RPBE": -1.52}, {"member": "CoSi(100)", "rev-vdW-DF2": -1.53, "r²SCAN+rVV10": -1.69, "optB88-vdW": -1.43, "RPBE": -1.05}, {"member": "CoSi₂(110)", "rev-vdW-DF2": -1.99, "r²SCAN+rVV10": -2.27, "optB88-vdW": -1.84, "RPBE": -1.65}, {"member": "CoSi₂(111)", "rev-vdW-DF2": -1.73, "r²SCAN+rVV10": -2.09, "optB88-vdW": -1.56, "RPBE": -1.5}, {"member": "CsCl-type RuSi(110)", "rev-vdW-DF2": -1.82, "r²SCAN+rVV10": -1.87, "optB88-vdW": -1.73, "RPBE": -1.34}, {"member": "HfSi(210)", "note": "In DFT 1 of its 5 starts didn't stay whole, and the lowest of those became F* + Si*, so this minimum may be a high and short-lived one, whose energy is no guide to how strongly the face binds it.", "rev-vdW-DF2": -1.25, "r²SCAN+rVV10": -1.12, "optB88-vdW": -1.26, "RPBE": -0.67}, {"member": "Ir(100)", "rev-vdW-DF2": -4.16, "r²SCAN+rVV10": -4.55, "optB88-vdW": -4.06, "RPBE": -3.66}, {"member": "Ir(111)", "rev-vdW-DF2": -3.32, "r²SCAN+rVV10": -3.64, "optB88-vdW": -3.24, "RPBE": -2.77}, {"member": "Ir(211)", "rev-vdW-DF2": -4.03, "r²SCAN+rVV10": -4.48, "optB88-vdW": -3.89, "RPBE": -3.45}, {"member": "IrSi(011)", "rev-vdW-DF2": -2.17, "r²SCAN+rVV10": -2.27, "optB88-vdW": -2.09, "RPBE": -1.8}, {"member": "MnP-type RhSi(011)", "rev-vdW-DF2": -1.85, "r²SCAN+rVV10": -1.86, "optB88-vdW": -1.81, "RPBE": -1.48}, {"member": "Mo(110)", "rev-vdW-DF2": -2.66, "r²SCAN+rVV10": -2.83, "optB88-vdW": -2.61, "RPBE": -2.26}, {"member": "Mo(111)", "note": "In DFT 1 of its 3 starts didn't stay whole, and the lowest of those became F* + Si*, so this minimum may be a high and short-lived one, whose energy is no guide to how strongly the face binds it.", "rev-vdW-DF2": -2.88, "r²SCAN+rVV10": -3.1, "optB88-vdW": -2.78, "RPBE": -2.49}, {"member": "Mo(321)", "rev-vdW-DF2": -3.01, "r²SCAN+rVV10": -3.18, "optB88-vdW": -2.91, "RPBE": -2.54}, {"member": "Mo₃Si(110)", "rev-vdW-DF2": -1.69, "r²SCAN+rVV10": -1.74, "optB88-vdW": -1.63, "RPBE": -1.29}, {"member": "Mo₅Si₃(110)", "rev-vdW-DF2": -1.66, "r²SCAN+rVV10": -1.69, "optB88-vdW": -1.63, "RPBE": -1.2}, {"member": "NbSi₂(10-12)", "rev-vdW-DF2": -1.89, "r²SCAN+rVV10": -1.92, "optB88-vdW": -1.78, "RPBE": -1.48}, {"member": "NiSi(010)", "rev-vdW-DF2": -2.1, "r²SCAN+rVV10": -2.2, "optB88-vdW": -2.04, "RPBE": -1.69}, {"member": "NiSi(111)", "rev-vdW-DF2": -2.05, "r²SCAN+rVV10": -2.28, "optB88-vdW": -1.97, "RPBE": -1.66}, {"member": "NiSi₂(111)", "rev-vdW-DF2": -1.03, "r²SCAN+rVV10": -1.0, "optB88-vdW": -1.04, "RPBE": -0.65}, {"member": "Pt(111)", "rev-vdW-DF2": -3.53, "r²SCAN+rVV10": -3.87, "optB88-vdW": -3.47, "RPBE": -2.96}, {"member": "PtSi(011)", "rev-vdW-DF2": -1.48, "r²SCAN+rVV10": -1.48, "optB88-vdW": -1.46, "RPBE": -1.0}, {"member": "Rh(100)", "rev-vdW-DF2": -3.83, "r²SCAN+rVV10": -4.13, "optB88-vdW": -3.75, "RPBE": -3.28}, {"member": "Rh(111)", "rev-vdW-DF2": -3.14, "r²SCAN+rVV10": -3.36, "optB88-vdW": -3.08, "RPBE": -2.58}, {"member": "Rh(211)", "rev-vdW-DF2": -3.89, "r²SCAN+rVV10": -4.23, "optB88-vdW": -3.77, "RPBE": -3.28}, {"member": "Ru(0001)", "rev-vdW-DF2": -2.9, "r²SCAN+rVV10": -3.09, "optB88-vdW": -2.83, "RPBE": -2.37}, {"member": "TaSi₂(10-12)", "rev-vdW-DF2": -1.77, "r²SCAN+rVV10": -1.83, "optB88-vdW": -1.67, "RPBE": -1.31}, {"member": "Ti₅Si₃(0001)", "note": "It has no spin in r²SCAN+rVV10, which would make the slab a stronger magnet. Its energy includes rev-vdW-DF2's change with spin less the clean slab's, of -0.02 eV. It had the program's warning on its electronic state: unconfirmed state.", "rev-vdW-DF2": -1.82, "r²SCAN+rVV10": -1.83, "optB88-vdW": -1.79, "RPBE": -1.31}, {"member": "W(110)", "rev-vdW-DF2": -2.79, "r²SCAN+rVV10": -3.06, "optB88-vdW": -2.72, "RPBE": -2.41}, {"member": "ZrSi₂(021)", "rev-vdW-DF2": -1.96, "r²SCAN+rVV10": -2.04, "optB88-vdW": -1.85, "RPBE": -1.58}, {"member": "tetragonal WSi₂(112)", "note": "It moves distant atoms of the slab by up to 0.41 Å, so its energy may include a change of the face itself.", "rev-vdW-DF2": -1.29, "r²SCAN+rVV10": -1.39, "optB88-vdW": -1.18, "RPBE": -0.86}, {"member": "δ-Ni₂Si(100)", "rev-vdW-DF2": -1.98, "r²SCAN+rVV10": -1.96, "optB88-vdW": -1.92, "RPBE": -1.69}], "agreement": {"margin": 0.05, "all methods but RPBE": {"on_each_member's_sign": {"agree": 34, "disagree": 0}, "on_each_pair's_order": {"agree": 504, "disagree": 15, "too_close_to_tell": 42}}, "all methods": {"on_each_member's_sign": {"agree": 34, "disagree": 0}, "on_each_pair's_order": {"agree": 496, "disagree": 17, "too_close_to_tell": 48}}, "r²SCAN+rVV10 against rev-vdW-DF2": {"on_each_member's_sign": {"agree": 34, "disagree": 0}, "on_each_pair's_order": {"agree": 517, "disagree": 7, "too_close_to_tell": 37}, "mean_difference": -0.146, "mean_absolute_difference_as_percent_of_the_mean_size": 7.0, "mean_absolute_difference_in_changes_between_members_as_percent_of_their_mean_size": 17.0}, "optB88-vdW against rev-vdW-DF2": {"on_each_member's_sign": {"agree": 34, "disagree": 0}, "on_each_pair's_order": {"agree": 524, "disagree": 1, "too_close_to_tell": 36}, "mean_difference": 0.0788, "mean_absolute_difference_as_percent_of_the_mean_size": 3.5, "mean_absolute_difference_in_changes_between_members_as_percent_of_their_mean_size": 4.7}, "RPBE against rev-vdW-DF2": {"on_each_member's_sign": {"agree": 34, "disagree": 0}, "on_each_pair's_order": {"agree": 517, "disagree": 3, "too_close_to_tell": 41}, "mean_difference": 0.45, "mean_absolute_difference_as_percent_of_the_mean_size": 19.6, "mean_absolute_difference_in_changes_between_members_as_percent_of_their_mean_size": 10.3}}}]}